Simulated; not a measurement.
{"formula": "La3CeNd2N6", "space_group": "C2/m", "property": "plasma frequency and Fermi velocity", "method": {"name": "r²SCAN", "program": "Our DFT code and BoltzTraP2 26.3.1", "known_error": "In our tests on 28 metals, its plasma frequencies missed the measured ones by 13% in the median and were mostly too high, most of all in the magnets Fe and FeSn, at 1.7 and 2.6 times the measured."}, "notes": ["BoltzTraP2 interpolated the bands from 706 irreducible k-points. The sums over the Fermi surface are at 300 K, without spin–orbit coupling. The plasma frequency is Drude's, unscreened. All electrons are taken to have one mean free path λ, which isn't calculated. Correlations that make electrons heavier are left out.", "Where Ce's 4f states lie at the Fermi level, their correlation can make the real velocity and plasma frequency far lower.", "The remaining notes are on the crystal's structure and ground state.", "Nd is calculated as trivalent, with its 4f electrons held in the core, so their moment and levels are left out. Its PAW file is pslibrary's, regenerated with an added f projector that was set by agreement with VASP.", "r²SCAN leaves the 4f electron of trivalent Ce at the Fermi level, which can make an insulator a metal. A partly filled 4f shell has several states in r²SCAN, and a calculation can end in one that is up to 0.1 eV per atom above the lowest."], "values": {"plasma_frequency_eV": 2.7, "rms_fermi_velocity_1e5_m_per_s": 4.53, "resistivity_times_mean_free_path_1e-16_ohm_m2": 31.3, "lowest_plasma_frequency_eV": 2.6, "highest_plasma_frequency_eV": 2.86, "resistivity_times_mean_free_path_along_best_axis_1e-16_ohm_m2": 27.9, "resistivity_times_mean_free_path_along_worst_axis_1e-16_ohm_m2": 33.5}, "structure": {"cell": {"a": 6.356, "b": 11.006, "c": 6.382, "beta": 109.38}, "sites": [["La", "2a", 0, 0, 0], ["La", "4g", 0, 0.334, 0], ["Ce", "2d", 0, 0.5, 0.5], ["Nd", "4h", 0, 0.1667, 0.5], ["N", "4i", 0.2595, 0, 0.7397], ["N", "8j", 0.2386, 0.3403, 0.7373]], "relaxed_in": "r²SCAN", "starting_structure": "a calculated one from the Alexandria database"}, "ground_state": {"method": "r²SCAN", "program": "our DFT code", "energy_above_hull_meV_per_atom": 1, "magnetic_order_without_the_4f_moments_of_Nd": "none"}, "notes_on_the_results": {"notes": ["The plasma frequency is 2.86 eV at 16° from the normal to the bc plane, 2.62 along b and 2.60 at 16° from c, with a root mean square of 2.70. On their own k-mesh, these sums have 0.24 states per eV and atom at the Fermi level.", "The resistivity times λ is 27.9 × 10⁻¹⁶ Ω m² at 17° from the normal to the bc plane, 33.3 along b and 33.5 at 17° from c, with a harmonic mean of 31.3.", "The remaining notes are on the crystal's structure and ground state.", "The ground state's Fermi level lies about 0.8 eV above a gap of about 0.3 eV, with 1 electron between them for every 12 atoms."]}, "run_times": {"this_property": ["Our DFT code, r²SCAN single point with band energies, 5 runs (12 atoms, 6×6×6 k-mesh): from 19 s (bands at 109 k-points) to 68 s (bands at 320 k-points) on 16 vCPUs, summing to 2.5 min.", "BoltzTraP2, band interpolation and Boltzmann transport, 3 runs (12 atoms, 4 bands): from 2 s (109 irreducible k-points) to 4 s (706 irreducible k-points) on 4 vCPUs (Intel Xeon), summing to 8 s.", "Together these used 40 vCPU-minutes."]}}